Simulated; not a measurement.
{"fragment": "ScI3", "formula": "ScI3", "face": "ScSi(010)", "about": "Part of a network of reactions for the thermal atomic layer deposition of ScSi on itself. The slab was cut from the crystal at rev-vdW-DF2's lattice (a = 3.975, b = 9.870, c = 3.658 Å), and is 7.6 Å thick, with its lowest 50% of atoms held and Sc and Si outermost. In rev-vdW-DF2 it had the lowest surface energy of 26 endings of 9 low-index faces that aren't polar, each in its smallest cell, at chemical potentials midway between those of the film's equilibria with its two neighbouring solids. In rev-vdW-DF2's tests of this slab with Cl, CO and an adatom, a finer k-mesh than the energies' moved an energy of adsorption by up to 0.01 eV (0.6%), a wider cell (where the site was the same) by 0.007 eV (0.3%), and more held layers by 0.02 eV (1.1%), where the percentages are of those energies' mean size. Its low work function can bring the program's warning of density in the vacuum, but 7.5 Å more vacuum moved the energies of HN(CH₃)₂, CH₃ and Br by at most 0.001 eV (0.1% of their binding).", "method": "Plane-wave PAW DFT. rev-vdW-DF2 made the structures and vibrations, from starts that learned potentials proposed, and r²SCAN+rVV10, optB88-vdW and RPBE are single points on those structures. optB88-vdW is close kin to rev-vdW-DF2, so their agreement shows little, and RPBE has no dispersion, so it binds large fragments too weakly. A star marks what is adsorbed. Each fragment is alone in its cell on a clean face, where a film that grows is crowded and rough. Energies are electronic, with no zero-point energy unless they say so. The slab is Sc32Si32, with its lowest 32 atoms held, in a cell of 1.16 nm² by 25 Å, with a dipole correction. Its k-mesh is 2×2 shifted for structures and 3×3 for energies, which are extrapolated from a Gaussian smearing of 0.2 eV. Each energy had a search for lower electronic states. rev-vdW-DF2's also tested for a magnet, and the other methods have spin only where it found one. Free molecules and solids were relaxed in rev-vdW-DF2 too, in cells and meshes of their own, and each method has one cutoff for them and the slab. Atoms count as bonded within 1.22 times the sum of their covalent radii plus 0.1 Å, and hollows of different stacking aren't told apart. Wavenumbers are with the slab held still, so by the reduced mass the stretch of a bond to one of its atoms is too low, by up to about half where that atom is much the lighter.", "search": "The learned potential PET-MAD relaxed 112 starts, which were made by bringing the free molecule down onto the face, and as that could put its centre on the slab, 48 more that were docked. It then tried 64 changes to the lowest. Another learned potential relaxed 144 more starts. DFT relaxed 4 of the proposed structures.", "known_errors": ["Against 9 binding energies of H, O and small molecules on Ru, Rh and Ir, derived from measurements, the mean absolute error was 0.33 eV (29% of the mean size) in rev-vdW-DF2, 0.49 (43%) in r²SCAN+rVV10, 0.33 (29%) in optB88-vdW and 0.29 (25%) in RPBE. In rev-vdW-DF2, all of them were too strong. RPBE's error is mostly that of NH₃ and two alkanes, which it binds too weakly or not at all. In rev-vdW-DF2, 7 differences between them of over 0.2 eV (0.61 on average) were 25% off, and 100% had the right sign. So rev-vdW-DF2 missed our pass mark (0.2 eV and 25%, with differences under 50% off and 85% right in sign). Trends between faces are barely tested. No measured case had a halogen, a precursor or a large ligand, or was on Mo or a compound.", "In all 26 whole reactions that were checked against tabulated enthalpies (of metal halides, carbonyls and RuO₄), all four methods put the way from the gaseous precursor to the film too far uphill, by a mean 1.6 to 1.9 eV a molecule (47% to 57% of the mean size). Their spread doesn't show this error, and how it's shared among the steps is unknown.", "A random 75 early fragments were searched again, about three times as hard and from another seed. In rev-vdW-DF2 that found a state over 0.1 eV lower (3% of a mean formation energy) in 6 of them, by at most 0.8 eV. The larger ones among them had had about 50 to 65 starts on PET-MAD, where later ones have 112."], "first_starts_that_became_something_else_on_PET-MAD": {"ScI2* + I*": 2}, "adsorption_energy_eV": {"reaction": "ScI3(g) → ScI3*", "rev-vdW-DF2": -4.22, "r²SCAN+rVV10": -4.43, "optB88-vdW": -4.34, "RPBE": -2.9, "range": "1.53 eV, 39% of their mean size (0.21 eV without RPBE)", "signs": "agree"}, "formation_energy_eV": {"reaction": "Sc(solid) + 3 HI(g) → ScI3* + 1.5 H2(g)", "rev-vdW-DF2": -8.24, "r²SCAN+rVV10": -8.74, "optB88-vdW": -8.55, "RPBE": -7.02, "range": "1.72 eV, 21% of their mean size (0.50 eV without RPBE)", "signs": "agree"}, "desorption": {"about": "Whole, by detailed balance with an ideal gas, assuming that every collision sticks with no barrier, on 15 sites a nm². It may react sooner. The adsorbate's atoms vibrate harmonically on a rigid slab, with imaginary modes and those under 50 cm⁻¹ raised to that, which understates the entropy of what is loosely bound.", "°C": [200, 300, 400], "rev-vdW-DF2_zero_point_change_on_adsorbing_eV": 0.02, "free_energy_of_adsorption_at_10_Pa_eV": {"rev-vdW-DF2": [-2.8, -2.52, -2.24], "r²SCAN+rVV10": [-3.01, -2.73, -2.45], "optB88-vdW": [-2.92, -2.64, -2.36], "RPBE": [-1.48, -1.2, -0.92]}, "log10_rate_constant_per_s": {"rev-vdW-DF2": [-26.2, -18.6, -13.3], "r²SCAN+rVV10": [-28.5, -20.5, -14.8], "optB88-vdW": [-27.5, -19.7, -14.2], "RPBE": [-12.1, -7.0, -3.4], "range": [16.4, 13.5, 11.4], "range_without_RPBE": [2.3, 1.9, 1.5]}}, "in_rev-vdW-DF2": {"bonded": "Sc to 4 Sc and 1 Si; I to 1 Sc (×2); I to 2 Sc", "bonds_to_the_slab_Å": {"Sc1–Si(s)": [2.64], "Sc1–Sc(s)": [3.27, 3.27, 3.67, 3.67], "I2–Sc(s)": [2.94], "I3–Sc(s)": [3.21, 3.21], "I4–Sc(s)": [2.94]}, "own_bonds_Å": {"Sc1–I2": 2.81, "Sc1–I3": 2.79, "Sc1–I4": 2.81}, "bader_charge_e": -0.69, "bader_charges_e": {"Sc1": 1.38, "I2": -0.69, "I3": -0.7, "I4": -0.69}, "work_function_eV": {"clean": 2.93, "with_it": 3.68}, "d_band_centre_of_the_bonded_atoms_when_clean_eV": 1.38, "largest_move_of_a_slab_atom_Å": 0.11, "wavenumbers_cm-1": "23 26 31 42 48 65 78 80 106 214 222 243", "poses_and_their_eV_above_it_on_the_structures_mesh": [["Sc to 4 Sc and 1 Si; I to 1 Sc (×2); I to 2 Sc", 0.0], ["Sc to 4 Sc and 1 Si; I to 2 Sc; I to 1 Sc (×2)", 0.0]], "structure_Å": "Sc1 0.00 0.00 2.23; I2 -0.38 -2.68 3.00; I3 -2.02 1.86 2.74; I4 2.64 0.60 3.00; Si(s) -0.25 0.23 -0.39; Sc(s) -0.08 -2.46 0.08; Sc(s) -0.56 2.93 0.09; Sc(s) 2.44 0.29 0.08; Sc(s) -2.96 0.31 0.09"}, "run_times": ["a search for a fragment's poses with the learned potential PET-MAD (68 atoms): 453 s on 16 vCPUs (AMD EPYC).", "relaxations with a learned potential, and not DFT (68 atoms): 25 s on one shared H100.", "rev-vdW-DF2 relaxation of a slab, 5 runs (64 to 68 atoms): 66 to 444 s each on 16 vCPUs (AMD EPYC, Intel Xeon).", "rev-vdW-DF2 single point on a slab, with a search for lower electronic states, 3 runs (64 to 68 atoms): 26 to 378 s each on 16 vCPUs (AMD EPYC, Intel Xeon).", "r²SCAN+rVV10 single point on a slab, with a search for lower electronic states, 2 runs (64 to 68 atoms): 99 to 195 s each on 16 vCPUs (AMD EPYC, Intel Xeon).", "optB88-vdW single point on a slab, with a search for lower electronic states, 2 runs (64 to 68 atoms): 34 to 57 s each on 16 vCPUs (AMD EPYC, Intel Xeon).", "RPBE single point on a slab, with a search for lower electronic states, 2 runs (64 to 68 atoms): 48 to 68 s each on 16 vCPUs (Intel Xeon).", "rev-vdW-DF2 force constants of an adsorbate by finite differences in the DFT code (68 atoms): 441 s on 16 vCPUs (Intel Xeon)."]}